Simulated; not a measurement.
{"material": "amorphous Ge₉Se₆₇S₂₄", "nominal_atomic_percent": {"Ge": 9.0, "S": 24.0, "Se": 67.0}, "how_its_cells_were_made": "A learned potential (a NEP) cooled 6 melts of about 100 atoms (starting temperature 1200 K) at 0.7 K/ps, under 0.3 GPa, and another, PET-MAD, annealed them. VASP, in r²SCAN+rVV10 without spin, then relaxed each glass's atoms and volume at 0 K. The melts were cooled under a load, which was chosen to bring six trial glasses near their measured densities. So fast a quench leaves more disorder than a real glass has, and the composition may really crystallise or unmix.", "cells": 6, "density": {"method": "The volume that VASP's r²SCAN+rVV10 gave after the learned potential's quench.", "known_error": "It was about 4% under the measured density in 32 chalcogenide glasses and films.", "g_per_cm3": 3.71}, "thermal_conductivity": {"method": "Calculated by the harmonic theory of Allen and Feldman, in r²SCAN+rVV10 without spin, by our plane-wave PAW DFT code. That relaxed each cell's atoms again at its volume, to 0.003 eV/Å, and found its force constants by perturbation theory, at 300 eV and Γ. They were interpolated to 4×4×4 wavevectors, with the long-ranged forces of the Born charges. A mode's diffusivity sums its couplings to the others by the heat flux, and we gave that sum's delta function a Gaussian's standard deviation of 0.4 to 0.42 meV, which is four spacings of the lower half of the modes. The modes have Bose–Einstein statistics, and the structure is frozen at every temperature. Anharmonicity, the long free paths of sound waves, any electrons' heat and a film's interfaces are left out.", "known_error": "It usually reads low, and it failed its check on changes. For about 35 chalcogenide glasses and films at room temperature, it gave a median of about 0.75 of the measured value, and 0.6 to 1.15 for eight in ten. Most bulk selenides read about 0.7, as did Ge₂Sb₂Te₅, the best-measured film, while one laboratory's films and two Te-rich glasses mostly read high. It followed the changes among bulk Ge–Ga–Se glasses, but among like tellurides it did worse than assuming none. Other temperatures are unchecked, and many such glasses soften or crystallise below 600 K.", "numerical_tests": "In tests on about ten chalcogenide cells, another k-point moved the value at 300 K by up to 4%, and the recommended 500 eV by about 1% at most. Leaving out the Born charges' forces lowered it by 2 to 6%. VASP's force constants, with our own sum, gave 7% more in one cell. Twice the atoms moved GeSe₂'s by −1 ± 3%.", "at_300_k_w_per_m_k": 0.123, "its_standard_error_over_the_cells": 0.002, "by_cell_at_300_k_w_per_m_k": {"1": 0.123, "2": 0.127, "3": 0.116, "4": 0.124, "5": 0.122, "6": 0.127}, "thermal_diffusivity_at_300_k_mm2_per_s": 0.0959, "by_temperature_w_per_m_k": {"100 K": 0.115, "150 K": 0.119, "200 K": 0.122, "250 K": 0.123, "300 K": 0.123, "400 K": 0.124, "500 K": 0.124, "600 K": 0.124}}, "minimum_thermal_conductivity": {"method": "Cahill and Pohl's formula, for comparison, with the speeds of sound from Voigt's averages of VASP's r²SCAN+rVV10 elastic constants. For those a learned potential proposed how the ions follow a strain.", "known_error": "It reads high. For about 35 chalcogenides, the value at 300 K was a median 1.3 times the measured one, and 1.1 to 2.1 for eight in ten. Such cells' Young's moduli average about 14% under the measured ones, so the speeds are probably a little low.", "longitudinal_and_transverse_speeds_km_per_s": [2.06, 1.11], "at_300_k_w_per_m_k": 0.24, "at_high_temperature_w_per_m_k": 0.25}, "thermodynamics": {"method": "Our harmonic sums over the same r²SCAN+rVV10 modes of our DFT code, at constant volume.", "known_error": "They weren't checked against measurements. They leave out anharmonicity, expansion, the glass transition and the configurational entropy.", "heat_capacity_j_per_g_k": {"100 K": 0.244, "150 K": 0.293, "200 K": 0.321, "250 K": 0.337, "300 K": 0.346, "400 K": 0.357, "500 K": 0.362, "600 K": 0.365}, "vibrational_entropy_at_300_k_j_per_k_and_mole_of_atoms": 40.6, "zero_point_energy_mev_per_atom": 30.0}, "vibrations": {"method": "Our sums over the same harmonic r²SCAN+rVV10 modes and Allen–Feldman diffusivities of our DFT code, with the cells pooled. A participation ratio is 1 where all atoms share a mode's energy equally.", "known_error": "They weren't checked against measurements. In four cells of various glasses, VASP's wavenumbers agreed within about 5 cm⁻¹ (root mean square). So small a cell describes the lowest band poorly, and overstates a localised mode's participation ratio.", "columns": ["per cent of the modes", "their mean diffusivity in mm²/s", "per cent of the conductivity at 300 K", "their mean participation ratio at Γ", "per cent of the infrared intensity at Γ, by the Born charges of every cell"], "by_wavenumber_per_cm": {"0 to 50": [19.2, 0.256, 55.0, 0.43, 1.0], "50 to 100": [22.8, 0.131, 33.0, 0.4, 4.3], "100 to 150": [15.2, 0.05, 8.3, 0.25, 5.6], "150 to 200": [6.0, 0.01, 0.6, 0.08, 3.2], "200 to 250": [10.3, 0.011, 1.2, 0.09, 12.5], "250 to 300": [11.9, 0.01, 1.1, 0.07, 23.8], "300 to 350": [5.1, 0.006, 0.3, 0.04, 17.3], "350 to 400": [7.5, 0.006, 0.4, 0.04, 28.2], "400 to 450": [1.2, 0.003, 0.0, 0.03, 3.3], "450 to 500": [0.6, 0.0, 0.0, 0.02, 0.5], "500 to 550": [0.1, 0.0, 0.0, 0.02, 0.2], "550 to 600": [0.1, 0.0, 0.0, 0.02, 0.2]}}, "dielectric_response": {"method": "Perturbation theory in r²SCAN+rVV10 by our DFT code, on one shifted k-point, with the ions' part from the harmonic modes at Γ. One soft mode can dominate that part in a cell, so these are medians over every cell.", "known_error": "These weren't checked against measurements, and defect levels in a quenched cell's gap can inflate them. In 99 chalcogenide cells the electronic constant was a median 6% above that of a method in VASP, and the static one 9%.", "electronic_dielectric_constant": 6.36, "static_dielectric_constant": 7.52, "mean_born_charges_e": {"Ge": 2.39, "S": -0.56, "Se": -0.13}}, "run_times": ["r²SCAN+rVV10 relaxation, perturbation theory with a field and Allen–Feldman sums in our DFT code, 6 runs (100 atoms): 860 to 1,013 s each on 16 vCPUs (AMD EPYC)."]}